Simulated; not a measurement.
{"formula": "C4H6NiS6", "space_group": "P2_1/c", "property": "refractive index and optical absorption", "method": {"name": "r²SCAN+rVV10 by independent particles, moved to HSE06's gap, without excitons, local fields, phonons or spin–orbit coupling", "program": "dft", "known_error": "In our tests on three crystals of molecules or rare-gas atoms the refractive index was 6 to 9% too high, partly because their relaxed cells are denser than the measured ones."}, "notes": ["The onsets rest on HSE06's gap, which is too narrow in such crystals, and leave out excitons, which lower a real edge and so take back much of that error, or reverse it. In our two tests, that gap lay 0.3 and 0.4 eV above the measured edge of absorption.", "Coordinates of k are in the reciprocal axes of the conventional cell."], "caution": "The crystal's structure or ground state is in some doubt; see the notes after the results.", "structure": {"cell": {"a": 5.228, "b": 6.013, "c": 16.418, "beta": 108.28}, "sites": [["Ni", "2a", 0, 0, 0], ["C", "4e", 0.301, 0.207, 0.8792], ["C", "4e", 0.476, 0.1405, 0.3481], ["H", "4e", 0.3152, 0.6564, 0.1103], ["H", "4e", 0.4139, -0.0318, 0.3518], ["H", "4e", 0.4669, 0.1785, 0.2823], ["S", "4e", 0.0432, 0.1794, 0.117], ["S", "4e", 0.1632, 0.5087, 0.3162], ["S", "4e", 0.2533, 0.2472, 0.4741]], "relaxed_in": "r²SCAN+rVV10", "starting_structure": "a measured one from the Crystallography Open Database"}, "values": {"refractive_index_at_long_wavelengths": 2.17, "electronic_permittivity": 4.76, "refractive_index_at_589_nm": 2.58, "refractive_index_at_589_nm_by_polarisation": {"nearly perpendicular to the bc plane": 2.03, "along b": 2.5, "at 5° from c": 3.19}, "birefringence_at_long_wavelengths": 0.545, "birefringence_at_589_nm": 1.155, "abbe_number": null, "onset_of_direct_absorption_at_1_per_μm_eV": 2.02, "onset_above_band_gap_eV": 0.07, "onset_of_direct_absorption_at_10_per_μm_eV": 2.8, "direct_absorption_at_589_nm_per_μm": 5.8, "efficiency_of_an_ideal_solar_cell_0.5_μm_thick_by_direct_absorption_percent": 21.1}, "ground_state": {"method": "r²SCAN+rVV10", "program": "dft", "energy_above_hull_meV_per_atom": 114, "magnetic_order": "none"}, "notes_on_the_results": {"notes": ["Every transition is moved up by 0.96 eV, which makes the least direct gap 1.95 eV, as in HSE06. That is also its band gap.", "The transition across r²SCAN+rVV10's least direct gap, at the zone-boundary point k = (0.5, 0, 0), is forbidden or nearly so: its Kane energy 2|p|²/m is under 0.01 eV. The first transition at that point whose mean Kane energy is 1 eV or more lies 2.05 eV higher.", "Some polarisation reaches 1 per μm at 2.00 eV, and at 2.85 eV all of them do, a spread of 0.85 eV. The first polarisation lies at 8° from c and the last at 8° from a, 72° apart.", "Up to 9 eV, the mean ε₂, smoothed by 0.1 eV, has 6 peaks, of which the lowest in energy and the most prominent are 1.7 at 2.2 eV, 2.1 at 2.9 eV, 5.7 at 4.0 eV and 7.4 at 8.7 eV.", "Light of 589 nm lies above the direct gap, so the index there is the real part of a complex one, which we haven't tested and which can change fast with the wavelength. The mean index doesn't rise from 656 nm to 486, where it is 2.39 and 2.29, so it has no Abbe number.", "The mean indices, the absorption, its onsets and the efficiency are from n and k averaged over the three principal polarisations, whose permittivities are the eigenvalues of the complex tensor. The electronic permittivity is the mean of those eigenvalues in the static limit, and so needn't be the mean index squared. At 589 nm the three polarisations have indices of 2.04, 2.50 and 3.18, and coefficients 4πk/λ of 0.52, 5.0 and 12 per μm. The onsets that are given for single polarisations are for linear ones, which needn't be these. Where the polarisations differ much, a real film or powder can be far from their mean, depending on its grains' size and orientation.", "Sunlight (AM1.5G) offers 15.7 mA/cm² above the band gap of 1.95 eV, of which a film 500 nm thick on a mirror, with no reflection at its front, absorbs 13.9. With only the radiative loss of a perfect absorber with that gap, a film's efficiency would be 21.1%.", "The remaining notes are on the crystal's structure and ground state.", "Its volume ends 6% smaller than in the measured structure from which it began. The calculation leaves out thermal and zero-point expansion.", "In our tests on crystals of molecules, so narrow a gap in r²SCAN+rVV10 was typically 40 to 50% narrower than HSE06's."]}, "run_times": {"this_property": ["HSE06 single point with band energies (34 atoms, 36 k-points, bands at 6 k-points): 49 s on 32 vCPUs (AMD EPYC).", "r²SCAN+rVV10 single point with independent-particle optics (34 atoms, 72 k-points, 36-point k-mesh for the optics, 190 bands, k·p interpolation between the k-points): 40 s on 16 vCPUs (AMD EPYC).", "r²SCAN+rVV10 single point with independent-particle optics (34 atoms, 72 k-points, 1 k-point for the optics, 54 empty bands): 30 s on 16 vCPUs (AMD EPYC).", "Together these used 45 vCPU-minutes."]}}